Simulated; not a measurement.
{"formula": "GdHAt2", "space_group": "P6_3/mmc", "property": "band gap", "method": {"name": "HSE06, without phonons or spin–orbit coupling, but for the values that name the coupling", "program": "dft", "known_error": "We have no test against measurement on compounds of At, and in our tests on ten ionic halides to which it gave 4 to 6 eV, HSE06 was 1.1 to 2.6 eV narrower than the measured band gap."}, "notes": ["Whether the gap is direct is judged in the zone of the magnetic cell, which is 4 times as large as the crystal's primitive cell and folds its bands.", "That is with the moments along c, and is only an estimate, since a magnet's band edges may be other states in the two methods.", "The remaining notes are on the crystal's structure and ground state.", "Nearly all the compounds of At from which the hull is built are copies of like elements' compounds, so a missing competing phase is likelier than usual.", "Spin–orbit coupling, left out unless a result names it, is strong in At. In our r²SCAN tests it raised four astatides' formation energies by 0.2 eV per At atom, lowered KAtF₄'s by as much, and narrowed the astatides' gaps by up to 0.9 eV.", "r²SCAN+rVV10 can choose the wrong magnetic order, or give one to a crystal that really has none."], "caution": "The crystal's structure or ground state is in some doubt; see the notes after the results.", "values": {"band_gap_eV": 3.25, "gap_type": "indirect", "least_direct_gap_eV": 3.39, "band_gap_with_spin_orbit_eV": 2.45}, "structure": {"cell": {"a": 4.085, "c": 15.925}, "sites": [["Gd", "2b", 0, 0, 0.25], ["H", "2c", "1/3", "2/3", 0.25], ["At", "4f", "1/3", "2/3", 0.6109]], "relaxed_in": "r²SCAN+rVV10", "starting_structure": "a guess, made by putting other elements into another crystal's structure, with its cell estimated from like compounds, by learned potentials and a fit to DFT's volumes"}, "ground_state": {"method": "r²SCAN+rVV10", "program": "dft", "energy_above_hull_meV_per_atom": 0, "band_gap_eV": 2.46, "band_gap_with_spin_orbit_eV": 1.66, "magnetic_order": "antiferromagnetic"}, "notes_on_the_results": {"notes": ["The gap with spin–orbit coupling is HSE06's, less the 0.80 eV that the coupling takes from the gap in r²SCAN+rVV10 on this structure.", "The remaining notes are on the crystal's structure and ground state.", "The ground state's band edges weren't searched for again with spin–orbit coupling, so its gap with that may be too wide."]}, "run_times": {"this_property": ["HSE06 single point with band energies (32 atoms, 4 k-points, bands at 9 k-points, spin-polarised): 5.7 min on 32 vCPUs (Intel Xeon)."]}}